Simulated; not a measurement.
{"formula": "W3Mo", "space_group": "Fm-3m", "property": "phonon spectrum", "method": {"name": "harmonic phonons by finite displacements in r²SCAN", "program": "The DFT code for the forces and phonopy 4.13 for the interpolation, with our own scripts for the force constants and sums", "known_error": "In our tests on crystals that r²SCAN makes metals without moments, the entropy at 298 K was typically 2% from the measured one and at worst 13% too low (13 crystals), the highest optical frequency at Γ, without any longitudinal shift, typically 4% and at worst 14% (14), and the zone's boundary wasn't tested."}, "notes": ["The force constants are from frozen waves at 6 distinct wavevectors, on a superlattice that is at least 12 Å across.", "The electrons are smeared by 0.15 eV, which weakens any anomaly that comes from the Fermi surface.", "The sums over the modes are given whether or not the crystal survives to each temperature, and leave out anharmonicity, thermal expansion and the electrons' part.", "The k-points can move a metal's low modes far: in our tests a denser mesh raised one by half in one metal, and made a large imaginary one real in another.", "An instability that the Fermi surface causes between the calculated wavevectors could be missed, as could a weak one to a uniform strain.", "The Debye temperature is that of a Debye spectrum with the same mean frequency, and can lie far from the usual one, which rests on the sound waves.", "The dispersion's lines are in the reciprocal axes of the conventional cell, and run from Γ up to the wave that doubles the primitive cell. A point with * is interpolated, which is least sure for the lowest branches, and can make a real mode imaginary.", "The values leave out spin–orbit coupling."], "structure": {"cell": {"a": 6.329}, "sites": [["W", "4a", 0, 0, 0], ["W", "8c", 0.25, 0.25, 0.25], ["Mo", "4b", 0.5, 0.5, 0.5]], "relaxed_in": "r²SCAN", "starting_structure": "a calculated one from the Open Quantum Materials Database"}, "values": {"has_imaginary_modes": false, "highest_frequency_cm-1": 250, "optical_frequencies_at_gamma_cm-1": [177, 177, 177, 181, 181, 181, 225, 225, 225], "frequencies_at_zone_boundary_cm-1": {"L": [127, 127, 141, 141, 171, 171, 179, 194, 194, 234, 234, 236], "X": [128, 128, 130, 142, 142, 148, 169, 169, 198, 248, 250, 250]}, "dispersion_cm-1": {"(ζ, 0, 0)": {"ζ = 0": [0, 0, 0, 177, 177, 177, 181, 181, 181, 225, 225, 225], "ζ = 1/4*": [38, 38, 73, 172, 172, 176, 180, 180, 187, 225, 225, 229], "ζ = 1/2": [76, 76, 134, 161, 161, 167, 175, 175, 191, 230, 230, 238], "ζ = 3/4*": [109, 109, 144, 151, 151, 161, 170, 170, 186, 243, 243, 246], "ζ = 1": [128, 128, 130, 142, 142, 148, 169, 169, 198, 248, 250, 250]}, "(ζ, ζ, 0)": {"ζ = 0": [0, 0, 0, 177, 177, 177, 181, 181, 181, 225, 225, 225], "ζ = 1/4*": [52, 58, 98, 167, 171, 175, 176, 186, 186, 225, 228, 228], "ζ = 1/2": [104, 109, 149, 159, 162, 163, 169, 187, 192, 232, 236, 236], "ζ = 3/4*": [131, 136, 139, 142, 150, 154, 171, 177, 198, 239, 245, 245], "ζ = 1": [128, 128, 130, 142, 142, 148, 169, 169, 198, 248, 250, 250]}, "(ζ, ζ, ζ)": {"ζ = 0": [0, 0, 0, 177, 177, 177, 181, 181, 181, 225, 225, 225], "ζ = 1/8*": [34, 34, 62, 173, 175, 175, 182, 182, 182, 226, 226, 226], "ζ = 1/4*": [70, 70, 115, 168, 168, 170, 182, 186, 186, 228, 228, 228], "ζ = 3/8*": [104, 104, 153, 156, 156, 171, 181, 192, 192, 232, 232, 233], "ζ = 1/2": [127, 127, 141, 141, 171, 171, 179, 194, 194, 234, 234, 236]}}, "density_of_states": {"bin_width_cm-1": 20, "percent_of_modes": [0, 0, 1, 1, 3, 5, 10, 17, 23, 13, 0, 16, 9]}, "mean_frequency_cm-1": 174, "mean_frequency_by_element_cm-1": {"W": 159, "Mo": 219}, "debye_temperature_of_the_mean_frequency_K": 334, "widest_gap_cm-1": 22, "branch_groups": [{"branches": 9, "range_cm-1": [0, 202], "kinetic_energy_percent": {"W": 93}}, {"branches": 3, "range_cm-1": [224, 250], "kinetic_energy_percent": {"Mo": 79, "W": 21}}], "zero_point_energy_meV_per_atom": 32.4, "vibrational_free_energy_meV_per_atom": {"50 K": 32, "100 K": 29, "200 K": 13, "298 K": -14, "600 K": -141, "1000 K": -368}, "vibrational_entropy_J_per_K_mol_atoms": {"50 K": 1.8, "100 K": 8.9, "200 K": 22.0, "298 K": 31.1, "600 K": 47.9, "1000 K": 60.6}, "isochoric_heat_capacity_J_per_K_mol_atoms": {"50 K": 5.3, "100 K": 15.2, "200 K": 21.8, "298 K": 23.4, "600 K": 24.6, "1000 K": 24.8}, "isochoric_specific_heat_at_298_K_J_per_g_K": 0.145, "mean_on_site_force_constant_N_per_m": {"W": 289, "Mo": 279}, "rms_displacement_along_one_axis_at_298_K_Å": {"W": 0.047, "Mo": 0.048}, "rms_displacement_along_one_axis_at_0_K_Å": {"W": 0.025, "Mo": 0.029}}, "ground_state": {"method": "r²SCAN", "program": "dft", "energy_above_hull_meV_per_atom": 2, "magnetic_order": "none"}, "notes_on_the_results": {"notes": ["The zone's boundary is listed only where a wave doubles the cell. The softest mode there has 100% of its kinetic energy on W, and moves the atoms mostly across the wavevector. W moves furthest."]}, "run_times": {"this_property": ["r²SCAN single point (4 atoms, 3,456 k-points): 10 s on 4 vCPUs (AMD EPYC).", "r²SCAN single point, 11 runs: from 16 s (4 atoms, 3,456 k-points) to 1.9 min (16 atoms, 864 k-points) on 16 vCPUs, summing to 13 min.", "phonopy, phonon spectrum and thermal properties from given force constants (4 atoms): 2 s on 4 vCPUs (AMD EPYC).", "phonopy, phonon density of states from given force constants (4 atoms): 2 s on 4 vCPUs (AMD EPYC).", "phonopy, phonon dispersion from given force constants (4 atoms): 1 s on 4 vCPUs (AMD EPYC).", "Together these used 3.4 vCPU-hours."]}}